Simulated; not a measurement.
{"formula": "MgCrP2O7", "space_group": "C2", "property": "electronic permittivity and Born charges", "method": {"name": "HSE06 perturbation theory, with the ions held, on the structure from r²SCAN+U (U = 1 eV on Cr), in its magnetic order", "program": "dft", "known_error": "In our tests of HSE06 on 15 magnetic insulators, beside four in which it gave no value or didn't finish, the electronic permittivity was typically 6% from the measured one, and no crystal's mean error was much over 10%, except in two compounds of Eu, whose values were 20 and 51% too high."}, "notes": ["The indices and the reflectance, at normal incidence, hold well below the gap and above the vibrations, and the polarisability is by Clausius and Mossotti's relation. A single permittivity is a mean over directions, and the single index and the reflectance follow from the mean electronic permittivity. The principal indices are listed lowest first, and the birefringence is their spread.", "Tensors have x along a and y in the plane of a and b, and a Born tensor is that of the atom at its site's listed position, with a row for each direction of the field. An element's sites are numbered in the structure's order.", "The structure's stability wasn't tested in HSE06.", "The remaining notes are on the crystal's structure and ground state.", "In our tests on oxides, the gap in r²SCAN with a U missed measured ones by 0.5 eV on average, and was about as often too wide as too narrow.", "r²SCAN+U can choose the wrong magnetic order, or give one to a crystal that really has none."], "caution": "The crystal's structure or ground state is in some doubt; see the notes after the results.", "values": {"electronic_permittivity": 2.81, "refractive_index": 1.68, "principal_refractive_indices": [1.669, 1.678, 1.684], "birefringence": 0.015, "reflectance_below_the_gap": 0.064, "electronic_polarisability_Å3_per_formula_unit": 10.9, "electronic_permittivity_tensor": [[2.8, 0, 0.02], [0, 2.82, 0], [0.02, 0, 2.82]], "born_charges_e": [{"site": "Mg", "mean": 2.28, "tensor": [[2.31, 0, 0.03], [0, 2.35, 0], [0.01, 0, 2.17]]}, {"site": "Cr", "mean": 2.35, "tensor": [[2.2, 0, 0.19], [0, 2.5, 0], [0.28, 0, 2.35]]}, {"site": "P", "mean": 3.76, "tensor": [[3.9, 0.55, 0.02], [0.05, 3.58, 0.28], [-0.04, -0.06, 3.81]]}, {"site": "O1", "mean": -1.93, "tensor": [[-3.45, 0, 0.73], [0, -1.1, 0], [0.63, 0, -1.24]]}, {"site": "O2", "mean": -1.76, "tensor": [[-1.52, 0.13, -0.64], [0.13, -1.46, 0.34], [-0.56, 0.26, -2.3]]}, {"site": "O3", "mean": -1.65, "tensor": [[-1.39, -0.16, 0.09], [0.02, -2.02, 0.47], [0.06, 0.59, -1.54]]}, {"site": "O4", "mean": -1.71, "tensor": [[-1.52, -0.07, 0.06], [-0.02, -1.99, -0.7], [0.08, -0.7, -1.61]]}]}, "structure": {"cell": {"a": 6.637, "b": 8.337, "c": 4.529, "beta": 105.02}, "sites": [["Mg", "2a", 0, 0, 0], ["Cr", "2a", 0, 0.3773, 0], ["P", "4c", 0.208, 0.677, 0.4098], ["O", "2b", 0, 0.6277, 0.5], ["O", "4c", 0.1268, 0.1865, 0.284], ["O", "4c", 0.1859, 0.8339, 0.2429], ["O", "4c", 0.2372, 0.5343, 0.2115]], "relaxed_in": "r²SCAN+U (U = 1 eV on Cr)", "starting_structure": "a calculated one from the Materials Project"}, "ground_state": {"method": "r²SCAN+U", "program": "dft", "energy_above_hull_meV_per_atom": 25, "magnetic_order": "antiferromagnetic", "kind_of_order_is_decided_in_this_method": false}, "notes_on_the_results": {"notes": ["The remaining notes are on the crystal's structure and ground state.", "Another structure of this formula, one from the Materials Project in space group P-1, lies 14 meV per atom below the crystal.", "The magnetic order is undecided, since the lowest states are too close to rank with confidence."]}, "run_times": {"this_property": ["HSE06 single point (22 atoms, 18 k-points, spin-polarised): 1.9 min on 16 vCPUs (AMD EPYC).", "HSE06 DFPT permittivity and Born charges with their ground state (22 atoms, 18 k-points, further k-points of its own for the field's response, spin-polarised): 2.3 min on 32 vCPUs (AMD EPYC).", "Together these used 1.7 vCPU-hours."]}}